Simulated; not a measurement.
{"material": "amorphous Si₅₉Mg₂₄P₁₇ oxide", "family": "silicate glasses and oxynitrides", "design": {"base": "Si", "second": "Mg", "second_percent": 24, "third": "P", "third_percent": 17, "fourth": null, "fourth_percent": 0, "nitrogen": 0}, "nominal_atomic_percent": {"Mg": 8.44, "O": 64.85, "P": 5.98, "Si": 20.74}, "method": "One cell of this glass, which learned potentials quenched from the melt and DFT then relaxed. One cell's values scatter about the glass's. Springs kept the hot anions from pairing. So fast a quench leaves more disorder than a real glass has, and the composition may really crystallise or unmix. VASP then calculated the cells in r²SCAN+rVV10 at one k-point, without spin. A cell counts as relaxed if no force is over 0.15 eV/Å. A learned potential proposes how the ions follow a strain or a field, and directions in which it slides are pinned. That can leave one cell's modulus a fifth too high. The moduli are Voigt's averages, an upper bound. Neighbours are counted within 1.32 times the cation's usual distance to its three nearest anions, and their means are over the cations. The mean bond length averages each kind of bond's median. The formation energy is from the elements' crystals and molecules, whose runs had their own cutoff and k-meshes, with no correction. The electrons' responses are plain r²SCAN's. The spectrum is of independent electrons on a finer mesh, with the empty bands raised by HSE06's shift. Tauc's line is fitted where α is 30,000 to 200,000 per cm, and no gap is given where it ends well below the cells' lowest transitions. The index is at 633 nm, from ε∞ in a finite field, with that spectrum's dispersion.", "check_against_measurements": {"summary": "Against measurements on dense films and bulk glasses of oxides and oxynitrides, this method's mean error, and its root-mean-square error in a change, were: density 1% low and 5% (45 cases); Young's modulus 18% low and 21% (29 cases); index 1% high and 3% (34 cases); dielectric constant κ 3% low and 37% (76 cases); Tauc gap 13% low and 23% (31 cases, and 1 with no value). Over amorphous materials of all sorts, they were 1% high and 2% for 50 bond lengths, and 1% high and 13% for 53 coordination numbers. No formation energy or thermal conductivity was compared.", "properties": {"density": {"bar": "met", "least_change_taken_as_resolved": "12%"}, "Young's modulus": {"bar": "missed, with an error in a change of 21% (23% among films), against a bar of 11% and 64% for predicting no change", "least_change_taken_as_resolved": "26%"}, "refractive index": {"bar": "missed, with an error in a change of 4.1% among films, against a bar of 3.5% and 19% for predicting no change", "least_change_taken_as_resolved": "7%"}, "dielectric constant κ": {"bar": "missed, with an error in a change of 37% (45% among films), against a bar of 15% and 90% for predicting no change", "least_change_taken_as_resolved": "57%"}, "Tauc gap": {"bar": "missed, with an error in a change of 23%, against a bar of 9% and 39% for predicting no change", "least_change_taken_as_resolved": "26%"}, "mean bond length": {"bar": "missed, with an error in a change of 2.7% among films, against a bar of 2% and 22% for predicting no change", "least_change_taken_as_resolved": "4%"}, "mean coordination number": {"bar": "missed, with an error in a change of 13% (15% among films), against a bar of 10% and 69% for predicting no change", "least_change_taken_as_resolved": "17%"}}}, "atoms_in_the_cell": {"Mg": 8, "O": 65, "P": 6, "Si": 21}, "density_g_per_cm3": 2.627, "youngs_modulus_gpa": 77.684, "mean_coordination": 4.257, "mean_bond_length_angstrom": 1.715, "formation_energy_ev_per_atom": -2.842, "bulk_modulus_gpa": 43.99, "shear_modulus_gpa": 32.216, "failures": [], "structure_from_the_learned_potential": {"cubic_cell_side_angstrom": 10.817, "positions_angstrom": {"Mg": [[3.0, 9.601, 8.212], [2.325, 5.622, 0.511], [3.423, 8.172, 2.012], [2.467, 1.056, 6.063], [0.517, 3.709, 4.655], [2.919, 3.995, 6.399], [0.623, 0.596, 2.95], [4.211, 10.572, 10.798]], "O": [[7.93, 0.438, 7.699], [7.565, 2.071, 0.399], [1.698, 7.55, 1.361], [6.761, 4.213, 1.524], [5.355, 4.862, 7.984], [8.659, 0.084, 3.383], [3.418, 8.805, 9.903], [8.244, 1.69, 5.463], [6.887, 10.466, 1.314], [0.688, 6.65, 7.323], [3.764, 4.42, 1.023], [8.206, 5.574, 3.135], [9.394, 3.768, 1.109], [9.527, 9.178, 8.447], [5.934, 7.105, 6.524], [3.171, 10.017, 6.372], [10.463, 1.953, 4.088], [6.972, 4.484, 5.0], [7.241, 3.027, 7.407], [4.928, 7.073, 8.905], [4.762, 3.378, 3.848], [0.689, 9.764, 1.898], [3.238, 6.73, 7.049], [0.977, 4.202, 1.082], [4.051, 10.043, 1.823], [2.394, 2.674, 4.828], [7.885, 8.876, 6.495], [1.685, 7.985, 5.283], [7.627, 4.647, 9.421], [6.964, 9.211, 8.93], [4.802, 1.825, 0.783], [10.102, 5.171, 8.693], [10.426, 0.319, 9.611], [8.262, 6.6, 5.353], [2.826, 2.266, 2.224], [4.502, 5.125, 5.751], [8.981, 6.646, 10.551], [1.471, 4.316, 7.795], [9.531, 4.48, 4.969], [5.715, 2.845, 9.484], [4.138, 0.862, 4.029], [7.058, 6.8, 1.169], [1.555, 10.651, 4.562], [3.65, 9.015, 3.971], [8.354, 9.021, 0.079], [6.075, 0.286, 10.017], [8.081, 8.47, 2.558], [3.507, 2.377, 7.356], [0.283, 8.808, 10.434], [5.576, 5.827, 3.291], [1.097, 9.584, 8.238], [0.142, 1.795, 1.422], [5.611, 8.67, 0.032], [1.353, 1.574, 8.161], [10.693, 2.883, 10.027], [10.101, 7.632, 1.591], [9.743, 2.192, 7.675], [4.054, 6.915, 0.541], [3.47, 0.425, 9.147], [1.48, 6.043, 9.638], [1.708, 5.275, 5.277], [6.13, 10.002, 3.677], [8.053, 2.562, 3.021], [8.13, 6.685, 7.961], [2.754, 2.641, 10.189]], "P": [[4.514, 7.769, 10.189], [8.299, 5.234, 4.638], [0.486, 8.467, 1.193], [0.785, 5.508, 8.428], [10.8, 3.132, 0.771], [10.778, 9.673, 9.175]], "Si": [[7.485, 9.937, 2.722], [8.046, 9.675, 7.891], [8.28, 1.863, 7.044], [6.796, 5.665, 2.216], [6.103, 1.781, 10.614], [8.485, 7.703, 1.03], [6.494, 3.891, 8.553], [7.523, 7.311, 6.628], [5.392, 4.719, 4.488], [4.796, 6.226, 7.283], [1.837, 6.623, 6.137], [2.442, 9.405, 5.066], [10.74, 1.775, 8.862], [4.58, 10.27, 3.329], [6.901, 9.71, 10.571], [8.7, 5.849, 9.23], [3.528, 2.341, 3.685], [2.897, 1.86, 8.757], [3.513, 2.904, 0.819], [7.961, 3.137, 1.532], [8.898, 1.579, 4.001]]}}, "structure_relaxed_by_dft": {"cubic_cell_side_angstrom": 10.831, "positions_angstrom": {"Mg": [[3.005, 9.618, 8.224], [2.327, 5.635, 0.497], [3.41, 8.195, 2.003], [2.498, 1.056, 6.057], [0.513, 3.714, 4.641], [2.91, 4.002, 6.408], [0.602, 0.581, 2.951], [4.21, 10.594, 10.806]], "O": [[7.946, 0.439, 7.712], [7.584, 2.072, 0.395], [1.689, 7.564, 1.338], [6.785, 4.217, 1.525], [5.368, 4.875, 8.01], [8.658, 0.082, 3.396], [3.428, 8.832, 9.921], [8.265, 1.701, 5.478], [6.894, 10.478, 1.314], [0.688, 6.647, 7.324], [3.783, 4.444, 1.015], [8.211, 5.587, 3.147], [9.424, 3.763, 1.129], [9.541, 9.201, 8.459], [5.947, 7.111, 6.539], [3.164, 10.024, 6.379], [10.476, 1.951, 4.084], [6.988, 4.486, 5.006], [7.246, 3.031, 7.422], [4.912, 7.087, 8.916], [4.778, 3.373, 3.863], [0.692, 9.777, 1.885], [3.241, 6.728, 7.047], [0.991, 4.211, 1.076], [4.053, 10.061, 1.819], [2.393, 2.679, 4.832], [7.902, 8.882, 6.507], [1.679, 7.992, 5.286], [7.649, 4.642, 9.439], [6.969, 9.224, 8.938], [4.818, 1.833, 0.792], [10.122, 5.18, 8.706], [10.442, 0.32, 9.628], [8.279, 6.589, 5.379], [2.844, 2.29, 2.222], [4.518, 5.124, 5.767], [8.998, 6.652, 10.572], [1.471, 4.319, 7.806], [9.541, 4.472, 4.96], [5.728, 2.845, 9.504], [4.131, 0.863, 4.034], [7.066, 6.806, 1.171], [1.552, 10.665, 4.558], [3.64, 9.03, 3.968], [8.363, 9.034, 0.074], [6.08, 0.283, 10.035], [8.08, 8.48, 2.558], [3.508, 2.386, 7.356], [0.256, 8.829, 10.449], [5.585, 5.826, 3.301], [1.103, 9.602, 8.265], [0.17, 1.803, 1.43], [5.618, 8.672, 0.028], [1.357, 1.585, 8.189], [10.709, 2.888, 10.056], [10.11, 7.66, 1.597], [9.751, 2.198, 7.703], [4.048, 6.933, 0.534], [3.48, 0.43, 9.152], [1.478, 6.054, 9.64], [1.709, 5.272, 5.276], [6.128, 10.01, 3.68], [8.058, 2.556, 3.026], [8.139, 6.694, 7.985], [2.775, 2.648, 10.204]], "P": [[4.514, 7.785, 10.201], [8.315, 5.236, 4.644], [0.479, 8.482, 1.184], [0.787, 5.514, 8.433], [10.829, 3.137, 0.781], [10.789, 9.69, 9.187]], "Si": [[7.487, 9.95, 2.73], [8.054, 9.69, 7.899], [8.29, 1.869, 7.06], [6.804, 5.67, 2.219], [6.117, 1.778, 10.633], [8.495, 7.714, 1.029], [6.504, 3.896, 8.574], [7.539, 7.317, 6.644], [5.406, 4.717, 4.501], [4.802, 6.231, 7.291], [1.837, 6.627, 6.135], [2.433, 9.414, 5.07], [10.757, 1.784, 8.886], [4.577, 10.285, 3.331], [6.904, 9.717, 10.584], [8.718, 5.852, 9.249], [3.531, 2.349, 3.69], [2.908, 1.87, 8.767], [3.533, 2.921, 0.82], [7.982, 3.135, 1.535], [8.907, 1.579, 4.01]]}}, "run_times": ["melt and quench on the learned potential PET-MAD-S 1.6 (with VASP's single points, to correct its pressure), 6 runs (100 to 102 atoms): 4,535 to 6,108 s each on 4 vCPUs (AMD EPYC).", "r²SCAN+rVV10 relaxation in VASP, 6 runs (100 to 102 atoms): 176 to 552 s each on 16 vCPUs (AMD EPYC, Intel Xeon).", "r²SCAN response to a field in VASP, 4 runs (100 to 102 atoms): 704 to 1,125 s each on 16 vCPUs (AMD EPYC, Intel Xeon).", "r²SCAN response to a field in VASP (again, by damped steps, as the Born charges had missed their sum rule), 2 runs (100 to 102 atoms): 773 to 914 s each on 16 vCPUs (Intel Xeon).", "r²SCAN+rVV10 force constants in VASP, 4 runs (100 to 102 atoms): 329 to 508 s each on 16 vCPUs (AMD EPYC, Intel Xeon).", "r²SCAN+rVV10 elastic constants in VASP, 6 runs (100 to 102 atoms): 524 to 1,371 s each on 16 vCPUs (AMD EPYC, Intel Xeon).", "HSE06 levels in VASP, 4 runs (100 to 102 atoms): 102 to 194 s each on 16 vCPUs (AMD EPYC, Intel Xeon).", "r²SCAN optical spectrum in VASP, 4 runs (100 to 102 atoms): 395 to 463 s each on 16 vCPUs (AMD EPYC, Intel Xeon)."]}